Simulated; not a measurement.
{"formula": "LiCu2PSe4", "space_group": "I-42m", "property": "band gap", "method": {"name": "HSE06, without phonons or spin–orbit coupling, but for the values that name the coupling", "program": "dft", "known_error": "In our tests on 80 compounds of Cu or Ag, HSE06 missed the measured gap by 0.35 eV on average, and was usually too narrow."}, "notes": ["Coordinates of k are in the reciprocal axes of the conventional cell."], "structure": {"cell": {"a": 5.736, "c": 10.322}, "sites": [["Li", "2a", 0, 0, 0], ["Cu", "4d", 0, 0.5, 0.25], ["P", "2b", 0, 0, 0.5], ["Se", "8i", 0.2254, 0.2254, 0.3726]], "relaxed_in": "r²SCAN", "starting_structure": "a calculated one from the Alexandria database"}, "values": {"band_gap_eV": 1.89, "gap_type": "indirect", "valence_top_at": "Γ", "conduction_bottom_at": "zone-boundary point k = (0.5, 0.5, 0)", "least_direct_gap_eV": 1.92, "least_direct_gap_at": "zone-boundary point k = (0.5, 0.5, 0)", "band_gap_with_spin_orbit_eV": 1.85}, "ground_state": {"method": "r²SCAN", "program": "dft", "energy_above_hull_meV_per_atom": 8, "band_gap_eV": 1.13, "magnetic_order": "none"}, "notes_on_the_results": {"notes": ["The gap with spin–orbit coupling is HSE06's, less the 0.04 eV that the coupling takes from the gap in r²SCAN on this structure."]}, "run_times": {"this_property": ["HSE06 single point with band energies (8 atoms, 5×5×5 k-mesh, bands at 4 k-points): 18 s on 16 vCPUs (AMD EPYC).", "r²SCAN+SOC single point with band energies (8 atoms, 75 k-points, with a search for the band edges over many further k-points): 27 s on 16 vCPUs (Intel Xeon).", "Together these used 12 vCPU-minutes.", "Of these, the runs added for a study of the band edges with spin–orbit coupling (methods run: r²SCAN+SOC) used 7.2 vCPU-minutes.", "A calculation may also rest on runs that weren't added for it."]}}